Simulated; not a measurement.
{"formula": "Rb2Zn3(SeO3)4", "space_group": "P2_1/c", "property": "relaxed structure and ground state", "method": {"name": "r²SCANh", "program": "dft", "in_general": "The crystal is relaxed with density functional theory in a plane-wave PAW code, using r²SCANh, a hybrid of r²SCAN with a tenth of exact exchange, with spin. DFT starts from a learned potential's guess (PET-MAD or PET-OMat) where that lies near the starting structure, and from the starting structure too where the guess goes far. A few collinear magnetic orders are tried wherever a moment survives, and the relaxation keeps the starting symmetry unless such an order lowers it. All this is at 0 K, for perfectly ordered crystals, without zero-point energy, spin–orbit coupling, a Hubbard U or long-range dispersion forces. Here r²SCAN relaxes each crystal first and searches its magnetic orders. r²SCANh then relaxes it again on a coarser k-mesh, and its energy is corrected to the usual mesh by the change that r²SCAN shows between the two. That leaves an error of about 2 meV per atom in an insulator, and up to 20 in a metal. Where both functionals give a crystal no moments and a gap of over 0.15 eV, and r²SCAN shows that the coarser mesh displaces its structure, that is corrected in the same way."}, "values": {"volume_Å3_per_atom": 17.55, "density_g_per_cm3": 3.94, "formation_energy_eV_per_atom": -1.332, "band_gap_eV": 5.44, "least_direct_gap_eV": 5.48, "magnetic_order": "none"}, "structure": {"cell": {"a": 14.076, "b": 7.078, "c": 14.851, "beta": 94.93}, "sites": [["Rb", "4e", 0.0033, 0.1269, 0.3348], ["Rb", "4e", 0.495, 0.6609, 0.1721], ["Zn", "4e", 0.1033, 0.1576, 0.0774], ["Zn", "4e", 0.2592, 0.1078, 0.7729], ["Zn", "4e", 0.3863, 0.1166, 0.0801], ["Se", "4e", 0.1198, 0.6069, 0.4042], ["Se", "4e", 0.2457, 0.5567, 0.7257], ["Se", "4e", 0.2548, 0.0141, 0.5584], ["Se", "4e", 0.3845, 0.6713, 0.4066], ["O", "4e", 0.0172, 0.7222, 0.3713], ["O", "4e", 0.0778, 0.0905, 0.95], ["O", "4e", 0.1433, 0.0792, 0.5787], ["O", "4e", 0.1462, 0.5304, 0.3015], ["O", "4e", 0.1749, 0.5582, 0.6276], ["O", "4e", 0.2071, 0.1389, 0.277], ["O", "4e", 0.299, 0.2134, 0.5157], ["O", "4e", 0.3104, 0.4931, 0.1644], ["O", "4e", 0.3543, 0.0124, 0.197], ["O", "4e", 0.3716, 0.0435, 0.8568], ["O", "4e", 0.407, 0.6199, 0.5171], ["O", "4e", 0.4928, 0.7423, 0.3778]], "relaxed_in": "r²SCANh", "starting_structure": "a measured one from the Crystallography Open Database", "before_relaxation": {"space_group": "P2_1/c", "cell": {"a": 14.063, "b": 7.103, "c": 14.608, "beta": 94.31}, "sites": [["Rb", "4e", 0.0001, 0.1315, 0.339], ["Rb", "4e", 0.4964, 0.6597, 0.1673], ["Zn", "4e", 0.1052, 0.1591, 0.0758], ["Zn", "4e", 0.2582, 0.101, 0.7702], ["Zn", "4e", 0.3867, 0.1257, 0.0782], ["Se", "4e", 0.1187, 0.6181, 0.4045], ["Se", "4e", 0.2446, 0.5437, 0.7274], ["Se", "4e", 0.2556, 0.0068, 0.552], ["Se", "4e", 0.383, 0.6713, 0.4061], ["O", "4e", 0.016, 0.7262, 0.3717], ["O", "4e", 0.0794, 0.0836, 0.9475], ["O", "4e", 0.145, 0.0764, 0.5702], ["O", "4e", 0.1504, 0.5539, 0.3008], ["O", "4e", 0.1774, 0.5582, 0.6274], ["O", "4e", 0.2006, 0.15, 0.2735], ["O", "4e", 0.3058, 0.1983, 0.5095], ["O", "4e", 0.308, 0.5044, 0.1594], ["O", "4e", 0.3518, 0.0324, 0.1998], ["O", "4e", 0.3717, 0.0399, 0.8534], ["O", "4e", 0.4045, 0.6162, 0.5178], ["O", "4e", 0.4908, 0.7456, 0.3788]]}}, "measured": ["The calculation began from the structure of COD 1560652 (Lü et al., Journal of Solid State Chemistry, 2016, doi:10.1016/j.jssc.2016.09.031)."], "notes_on_the_results": {"notes": ["Relaxed Rb₂Zn₃(SeO₃)₄: space group P2_1/c, 84 atoms in the primitive cell, 17.55 Å³ per atom, 3.94 g/cm³", "Neighbours: Rb1 and Rb2 have 7 O at 2.78 to 3.44 Å [more O from 3.55 Å]. Zn1, Zn2 and Zn3 have 4 O at 1.92 to 1.98 Å [ZnO₄ tetrahedron, angles 92 to 128°]. Se1, Se2, Se3 and Se4 have 3 O at 1.68 to 1.70 Å [SeO₃ trigonal pyramid]. O1, O9 and O12 have 1 Se at 1.69 to 1.70 Å, 1 Zn at 1.97 Å (Se–O–Zn 121 to 127°) and 2 Rb at 2.92 to 3.22 Å. O2, O3, O4, O6, O8, O10 and O11 have 1 Se at 1.68 to 1.70 Å, 1 Zn at 1.94 to 1.98 Å (Se–O–Zn 122 to 129°) and 1 Rb at 2.78 to 3.06 Å. O5 has 1 Se at 1.69 Å, 1 Zn at 1.94 Å (Se–O–Zn 125°) and 1 Rb at 3.44 Å. O7 has 1 Se at 1.69 Å and 1 Zn at 1.92 Å (Se–O–Zn 125°). The shortest Rb–Zn distance is 3.77 Å, Rb–Se 3.82 Å and Zn–Zn 3.86 Å.", "DFT ends in this structure both from the starting structure and from a learned potential's guess. Those two relaxations were in r²SCAN, from whose result r²SCANh went on.", "Formation energy: −1.332 eV per atom, from bcc Rb (space group Im-3m), hcp Zn (space group P6_3/mmc), trigonal Se (space group P3_121) and O₂ molecules.", "Magnetism: no moments.", "r²SCAN had relaxed the crystal to 17.61 Å³ per atom.", "Band gap (r²SCANh): 5.44 eV, indirect, from Γ to a point near k = (0.44, 0.32, 0.04). The least direct gap is 5.48 eV, at a point near k = (0.16, 0, −0.03). On this structure r²SCAN's gap is 4.63 eV, and its least direct gap is 4.66 eV. Here k is in the reciprocal axes of the conventional cell."]}, "run_times": {"this_calculation": ["The learned potential PET-MAD, first guess at the structure, which DFT may not use (84 atoms): 20 s on 4 vCPUs (Intel Xeon).", "r²SCAN single point, 5 runs (84 atoms): from 15 s (4 k-points) to 84 s (36 k-points) on 16 vCPUs, summing to 4.7 min.", "r²SCAN relaxation, 2 runs (84 atoms): 27 s (4 k-points, 7 steps) and 73 s (8 k-points, 8 steps) on 16 vCPUs (AMD EPYC).", "r²SCANh relaxation (84 atoms, 4 k-points, 6 steps): 6.2 min on 32 vCPUs (AMD EPYC).", "r²SCAN single point with band energies, 3 runs (84 atoms, 8 k-points): from 2.1 min (bands at 26 k-points) to 2.6 min (bands at 50 k-points) on 16 vCPUs, summing to 7.3 min.", "r²SCANh single point with band energies (84 atoms, 4 k-points, bands at 3 k-points): 1.8 min on 32 vCPUs (AMD EPYC).", "Together these used 8.0 vCPU-hours."]}}